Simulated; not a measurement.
{"formula": "InAlAs2", "space_group": "I-42d", "property": "point defect", "of": {"defect": "interstitial As"}, "method": {"name": "r²SCAN+rVV10 supercell at one k-point, searched from several starting structures in PBEsol, corrected for its size, and set against HSE06's band edges", "program": "VASP 6.6.1, with our DFT code for the band edges and the permittivity, and pydefect 0.10.1 for the correction", "known_error": "This sort of defect wasn't checked systematically, but donors' levels deeper than 0.1 eV were 0.4 eV from measured ones on average, and anion vacancies' 0.6 eV, and localised holes were up to 0.8 eV too deep; formation energies were 0.5 eV off for Schottky and Frenkel pairs, nearly all in halides, and a like calculation of neutral oxygen vacancies was 0.8 eV off."}, "notes": ["Charges from +3 to −3 were calculated, in a supercell of 48 atoms whose images lie 11.0 Å apart. There, at one mean-value k-point, away from Γ, VASP relaxed 24 defect structures with PBEsol, and then, with r²SCAN+rVV10, the best at each charge that the defect held. A relaxation stops, often at its first step in the second functional, once it is predicted to gain under 4 meV more in the first or 8 meV in the second, and that gain is counted. One that runs out of steps may have up to 50 meV left. The size correction (after Kumagai and Oba) uses a static permittivity of 12.2 to 12.3 by axis.", "The remaining notes are on the crystal's structure and ground state.", "The gap in r²SCAN+rVV10 is typically 20 to 30% too narrow, by our tests."], "caution": "Some of these results are doubtful; see the notes after them.", "values": {"host_band_gap_eV": 1.64, "stable_charges": [3, 1, 0, -1], "further_charges_may_be_stable": true, "transition_levels": [{"charges": "+3/+1", "above_valence_band_eV": 0.05, "below_conduction_band_eV": 1.59}, {"charges": "+1/0", "above_valence_band_eV": null, "below_conduction_band_eV": null}, {"charges": "0/-1", "above_valence_band_eV": 1.06, "below_conduction_band_eV": 0.58, "kind": "hole localised at the defect"}], "formation_energy_with_fermi_level_at_valence_band_top_eV": {"+3": 2.32, "+2": 2.5, "+1": 2.42, "0": 3.16, "-1": 4.21}, "formation_energy_with_fermi_level_in_mid_gap_eV": 3.16, "growth_for_these_energies": {"favours_the_defect": "most", "chemical_potentials_from_elements_at_0_K_eV": {"As": 0.0}, "in_equilibrium_with": ["elemental As"]}, "opposite_growth": {"chemical_potentials_from_elements_at_0_K_eV": {"As": -0.72}, "in_equilibrium_with": ["elemental In", "solid AlAs from the Materials Project"], "adds_to_formation_energy_eV": 0.72}, "unpaired_electrons": {"+3": 0, "+1": 0, "0": 1, "-1": 0}}, "structure": {"cell": {"a": 5.871, "c": 11.689}, "sites": [["In", "4a", 0, 0, 0], ["Al", "4b", 0, 0, 0.5], ["As", "8d", 0.2761, 0.25, 0.125]], "relaxed_in": "r²SCAN+rVV10", "starting_structure": "a calculated one from the Alexandria database"}, "ground_state": {"method": "r²SCAN+rVV10", "program": "our DFT code", "energy_above_hull_meV_per_atom": 0, "magnetic_order": "none"}, "notes_on_the_results": {"notes": ["Aligned by the mean electrostatic potential, HSE06's valence-band top lies 0.19 eV below r²SCAN+rVV10's, and its conduction-band bottom 0.11 eV above r²SCAN+rVV10's, whose gap is 1.34 eV with the supercell's settings. Unless it is said below, a deep level stays put while those edges move, so its depth changes by that edge's shift.", "The level (+3/+1) takes more than one electron at once (negative U), and there the charge +2 lies 0.13 eV higher. The level (+1/0) isn't settled, since if the localised hole comes out too deep, it comes out too near the valence band. The crossing (+1/−1) doesn't depend on that, and lies 0.90 eV above the valence-band top. At the level (0/−1) the hole is localised on a pair of As that were 2.53 Å apart. Its energy is taken from the orbital that it empties, in the distorted cell with that orbital filled, since r²SCAN would spread it out, and moves with the valence-band top from r²SCAN to HSE06. In our tests holes that spread this far over their neighbours came out 0.2 to 0.3 eV too deep in a cell of the usual size.", "At a charge of −1, it has 2 Al at 2.34 to 2.53 Å, 1 As at 2.53 Å and 1 In at 2.76 Å, and one As atom has moved 1.4 Å away from it. At a charge of +1, it has 2 Al at 2.33 to 2.80 Å and 2 As at 2.38 to 2.60 Å, and one As atom has moved 0.8 Å away from it. At a charge of +3, it has 2 Al at 2.74 Å, 6 As at 2.73 to 3.07 Å and 2 In at 2.89 to 2.93 Å. At a charge of 0 the defect has the localised hole. It is shared by two As, which close from 2.53 to 2.41 Å and hold 30% and 28% of its orbital.", "The following capture's numbers are only for information, and aren't settled, since the carrier is loosely trapped, and in GaN such a one's emission came out 0.8 eV too low. At a charge of 0 the defect can capture an electron from the conduction-band bottom, which frees 0.58 eV. The atoms then move, by 2.5 amu^½ Å in mass-weighted distance, and give 0.17 eV to phonons, so the emission peaks at 0.41 eV. Of that relaxation, 0.04 eV is the correction for the cell's size, mostly for the ions' polarisation beyond it. The motion and its forces are only those within the cell. By the forces that set off that motion, the phonons' mean energy is 29 meV, and so the Huang–Rhys factor is 6.0. That makes the band 0.17 eV wide at half its height in the cold, and 0.23 eV at 300 K. The two states' parabolas cross 0.25 eV up, which is the classical barrier to capture without light. Any error in HSE06's gap passes into these energies.", "That near the valence-band top, and at so high a charge, (+3/+1) may not lie in the gap at all, given the error of the correction for the cell's size. The search stops at a charge of +3, though the defect has more electrons to lose. So a level may be missing, and the formation energy too high where the Fermi level is low.", "These numbers aren't settled, and are only for information. Counted from the valence-band top, the runs put the level (+1/0) at 0.74 eV.", "With the Fermi level at the valence-band top, the formation energy is 7.59 eV at a charge of −2 and 9.63 eV at −3. By these runs those charges are never stable, and in a larger cell the defect may not keep them.", "The size correction reaches 1.7 eV, so the energy at a charge of +3 is less sure. The level (+3/+1) lies inside r²SCAN's own valence band, and would leave the gap if it moved with that edge to HSE06's. The charge 0 is stable by only 0.16 eV, which is within this method's error, so it may not be stable at all. Only its likeliest places were calculated, so a lower one may have been missed. Only the nearest neighbours are listed, so longer bonds may be left out.", "The remaining notes are on the crystal's structure and ground state.", "An estimate puts this formula's other structure higher. It rests on a stored DFT result in our DFT code's r²SCAN, shifted by a fit to the scale of our DFT code's r²SCAN+rVV10. Only the shift depends on a structure that a learned potential relaxed."]}, "run_times": {"this_property": ["Our DFT code, r²SCAN single point, 2 runs (8 atoms): 7 s (75 k-points) and 9 s (200 k-points) on 4 vCPUs (AMD EPYC).", "Our DFT code, r²SCAN single point with band energies, 3 runs (8 atoms): from 5 s (5×5×5 k-mesh, bands at 4 k-points) to 12 s (75 k-points, bands at 49 k-points) on 4 vCPUs (AMD EPYC), summing to 26 s.", "Our DFT code, HSE06 single point with band energies (8 atoms, 75 k-points, bands at 3 k-points): 39 s on 16 vCPUs (AMD EPYC).", "Our DFT code, r²SCAN DFPT Γ-point phonons, permittivity and Born charges with their ground state (8 atoms, 147 k-points, 8×8×8 k-mesh for the density and further k-points of its own for the field's response): 49 s on 16 vCPUs (AMD EPYC).", "pydefect, finite-size charge corrections, 34 runs: 1 to 4 s each on 4 vCPUs, summing to 73 s.", "Its runs, timed or not, include those on the perfect crystal, and any on an element, but not those behind its hull of competing phases."]}}